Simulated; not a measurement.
{"series": "A radical breaks one of a surface atom's bonds (the surface: Ge(100)-(2×1), with one Br on each dimer atom; the site: 1; the bond: to *Ge (a back bond); the atom's end groups: Br₂; the atom's bonds to the solid: 2; the atom that the radical attacks: the reacting one; the earlier steps: 1 × Br₂)", "what_changes": "the etchant", "about": "These values are gathered from the members' own records, and the series may have further members that aren't given here. A pair of members is compared in the methods that have both. The methods disagree on it if two put it in opposite orders, each by more than any stated margin, and it's otherwise too close to tell if one is within that margin. Signs are counted likewise. A percentage is null where the mean size is within the margin. Agreement between methods doesn't show that they're right.", "quantities": [{"quantity": "the adsorption energy, in eV", "methods_and_checks": ["Plane-wave PAW DFT on slabs in the DFT code, with no zero-point terms. A learned potential proposed the structures, r²SCAN+rVV10 converged them, and any other method is a single point on those. For five abstractions of H from silanes and germane by H or Br atoms in the gas, whose measured activation energies are 0.03 to 0.22 eV, r²SCAN+rVV10 and HSE06-D3(BJ) gave no barrier, and CCSD(T) on r²SCAN+rVV10's paths was 67% too low, so all missed our mark. The highest step of one atom's removal didn't predict the measured activation energies of eight whole etches of Si and SiO₂, and missed our mark. Three of those, all by halogens or their atoms, had a stage for which no path to a stable product was found, and the other five were off by 0.8 eV on average (about 80%). RPBE has no dispersion term, so can put a state that dispersion binds, as it does a large adsorbed molecule, far too high. The methods' agreement is therefore also counted without it. A value “on a cluster” is a hybrid's on the slab, corrected to the named method on a cluster that is cut from it, and so isn't independent of that hybrid's."], "members": [{"member": "Br", "note": "Its own record lists a doubt. One of its states has partly filled levels, and so no true spin state. One of its site's halogens bridges two atoms. Its layer is crowded, and the value includes that strain or its relief.", "r²SCAN+rVV10": -0.51, "HSE06-D3(BJ)": -0.45, "rev-vdW-DF2": -0.61, "RPBE": -0.2, "ωB97M-V on a cluster": -0.38}, {"member": "Cl", "note": "Its own record lists a doubt. One of its states has partly filled levels, and so no true spin state. One of its site's halogens bridges two atoms. Its layer is crowded, and the value includes that strain or its relief. Here the adsorbed radical has already lost most of its spin, and so is chemically bound.", "r²SCAN+rVV10": -0.57, "HSE06-D3(BJ)": -0.23, "rev-vdW-DF2": -0.93, "RPBE": -0.52}], "agreement": {"margin": 0.03, "all methods but RPBE and ωB97M-V on a cluster": {"on_each_member's_sign": {"agree": 2, "disagree": 0}, "on_each_pair's_order": {"agree": 0, "disagree": 1}}, "all methods": {"on_each_member's_sign": {"agree": 2, "disagree": 0}, "on_each_pair's_order": {"agree": 0, "disagree": 1}}, "HSE06-D3(BJ) against r²SCAN+rVV10": {"on_each_member's_sign": {"agree": 2, "disagree": 0}, "on_each_pair's_order": {"agree": 0, "disagree": 1}, "mean_difference": 0.2, "mean_absolute_difference_as_percent_of_the_mean_size": 37.0, "mean_absolute_difference_in_changes_between_members_as_percent_of_their_mean_size": 466.7}, "rev-vdW-DF2 against r²SCAN+rVV10": {"on_each_member's_sign": {"agree": 2, "disagree": 0}, "on_each_pair's_order": {"agree": 1, "disagree": 0}, "mean_difference": -0.23, "mean_absolute_difference_as_percent_of_the_mean_size": 42.6, "mean_absolute_difference_in_changes_between_members_as_percent_of_their_mean_size": 433.3}, "RPBE against r²SCAN+rVV10": {"on_each_member's_sign": {"agree": 2, "disagree": 0}, "on_each_pair's_order": {"agree": 1, "disagree": 0}, "mean_difference": 0.18, "mean_absolute_difference_as_percent_of_the_mean_size": 33.3, "mean_absolute_difference_in_changes_between_members_as_percent_of_their_mean_size": 433.3}}}, {"quantity": "the reaction energy, in eV", "methods_and_checks": [{"for": ["Br", "Cl"], "about": "Plane-wave PAW DFT on slabs in the DFT code, with no zero-point terms. A learned potential proposed the structures, r²SCAN+rVV10 converged them, and any other method is a single point on those. For five abstractions of H from silanes and germane by H or Br atoms in the gas, whose measured activation energies are 0.03 to 0.22 eV, r²SCAN+rVV10 and HSE06-D3(BJ) gave no barrier, and CCSD(T) on r²SCAN+rVV10's paths was 67% too low, so all missed our mark. The highest step of one atom's removal didn't predict the measured activation energies of eight whole etches of Si and SiO₂, and missed our mark. Three of those, all by halogens or their atoms, had a stage for which no path to a stable product was found, and the other five were off by 0.8 eV on average (about 80%). RPBE has no dispersion term, so can put a state that dispersion binds, as it does a large adsorbed molecule, far too high. The methods' agreement is therefore also counted without it. A value “on a cluster” is a hybrid's on the slab, corrected to the named method on a cluster that is cut from it, and so isn't independent of that hybrid's."}, {"for": ["F"], "about": "Plane-wave PAW DFT on slabs in the DFT code, with no zero-point terms. A learned potential proposed the structures, r²SCAN+rVV10 converged them, and any other method is a single point on those. For five abstractions of H from silanes and germane by H or Br atoms in the gas, whose measured activation energies are 0.03 to 0.22 eV, r²SCAN+rVV10 and HSE06-D3(BJ) gave no barrier, and CCSD(T) on r²SCAN+rVV10's paths was 67% too low, so all missed our mark. The highest step of one atom's removal didn't predict the measured activation energies of eight whole etches of Si and SiO₂, and missed our mark. Three of those, all by halogens or their atoms, had a stage for which no path to a stable product was found, and the other five were off by 0.8 eV on average (about 80%). RPBE has no dispersion term, so can put a state that dispersion binds, as it does a large adsorbed molecule, far too high. The methods' agreement is therefore also counted without it."}], "members": [{"member": "Br", "note": "Its own record lists a doubt. One of its states has partly filled levels, and so no true spin state. One of its site's halogens bridges two atoms. Its layer is crowded, and the value includes that strain or its relief. Its path ends as Ge49–Br83–Ge42, with the radical bridging the two atoms whose bond has parted.", "r²SCAN+rVV10": -1.48, "HSE06-D3(BJ)": -1.46, "rev-vdW-DF2": -1.41, "RPBE": -0.71, "ωB97M-V on a cluster": -1.47}, {"member": "Cl", "note": "Its own record lists a doubt. One of its states has partly filled levels, and so no true spin state. One of its site's halogens bridges two atoms. Its layer is crowded, and the value includes that strain or its relief. It's to the lowest product found, which is at another bond or site than the path. The path's own is -2.05 eV in r²SCAN+rVV10. The lowest product also has Ge41–Br73 and Ge49–Br82 formed, and Ge52–Br81 parted, which its energy includes.", "r²SCAN+rVV10": -2.14, "HSE06-D3(BJ)": -2.06, "rev-vdW-DF2": -2.09, "RPBE": -1.49, "ωB97M-V on a cluster": -2.21}, {"member": "F", "note": "Other bonds changed too, so its value isn't this step's. A search for the etchant's first reaction there has a record of its own. One of its site's halogens bridges two atoms. Its layer is crowded, and the value includes that strain or its relief."}], "agreement": {"margin": 0.03, "all methods but RPBE and ωB97M-V on a cluster": {"on_each_member's_sign": {"agree": 2, "disagree": 0}, "on_each_pair's_order": {"agree": 1, "disagree": 0}}, "all methods": {"on_each_member's_sign": {"agree": 2, "disagree": 0}, "on_each_pair's_order": {"agree": 1, "disagree": 0}}, "HSE06-D3(BJ) against r²SCAN+rVV10": {"on_each_member's_sign": {"agree": 2, "disagree": 0}, "on_each_pair's_order": {"agree": 1, "disagree": 0}, "mean_difference": 0.05, "mean_absolute_difference_as_percent_of_the_mean_size": 2.8, "mean_absolute_difference_in_changes_between_members_as_percent_of_their_mean_size": 9.1}, "rev-vdW-DF2 against r²SCAN+rVV10": {"on_each_member's_sign": {"agree": 2, "disagree": 0}, "on_each_pair's_order": {"agree": 1, "disagree": 0}, "mean_difference": 0.06, "mean_absolute_difference_as_percent_of_the_mean_size": 3.3, "mean_absolute_difference_in_changes_between_members_as_percent_of_their_mean_size": 3.0}, "RPBE against r²SCAN+rVV10": {"on_each_member's_sign": {"agree": 2, "disagree": 0}, "on_each_pair's_order": {"agree": 1, "disagree": 0}, "mean_difference": 0.71, "mean_absolute_difference_as_percent_of_the_mean_size": 39.2, "mean_absolute_difference_in_changes_between_members_as_percent_of_their_mean_size": 18.2}, "ωB97M-V on a cluster against r²SCAN+rVV10": {"on_each_member's_sign": {"agree": 2, "disagree": 0}, "on_each_pair's_order": {"agree": 1, "disagree": 0}, "mean_difference": -0.03, "mean_absolute_difference_as_percent_of_the_mean_size": 2.2, "mean_absolute_difference_in_changes_between_members_as_percent_of_their_mean_size": 12.1}}}]}